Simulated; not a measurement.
{"fragment": "WOCl4", "formula": "WOCl4", "covered_by": "H*, 9 in the cell, or 7.2 a nm²", "face": "tetragonal WSi₂(112)", "about": "Part of a network of reactions for the thermal atomic layer deposition of WSi2 on itself. The slab was cut from the crystal at rev-vdW-DF2's lattice (a = 3.226, c = 7.858 Å), and is 8.4 Å thick, with its lowest 57% of atoms held and Si outermost. In rev-vdW-DF2 it had the lowest surface energy of 19 endings of 9 low-index faces that aren't polar, each in its smallest cell, at chemical potentials midway between those of the film's equilibria with its two neighbouring solids. In rev-vdW-DF2's tests of this slab with Cl, CO and an adatom, a finer k-mesh than the energies' moved an energy of adsorption by up to 0.005 eV (0.3%), a wider cell (where the site was the same) by 0.04 eV (2.4%), and more held layers by 0.09 eV (5.5%), where the percentages are of those energies' mean size. Its outer atoms shift off their symmetric places, in patterns that lie within 0.02 eV a cell of one another. The film is taken to be this form of the crystal, though it may grow in another, or be amorphous.", "method": "Plane-wave PAW DFT in our DFT code. rev-vdW-DF2 made the structures and vibrations, from starts that learned potentials proposed, and r²SCAN+rVV10, optB88-vdW and RPBE are single points on those structures. optB88-vdW is close kin to rev-vdW-DF2, so their agreement shows little. RPBE has no dispersion, so it binds large fragments too weakly, to the slab and to each other. A star marks what is adsorbed. Energies are electronic, with no zero-point energy unless they say so. PET-MAD ran with D3 dispersion. The slab is W24Si60, with its lowest 48 atoms held, in a cell of 1.24 nm² by 27.5 Å, with a dipole correction. Its k-mesh is 2×2 shifted for structures and 3×3 for energies, which are extrapolated from a Gaussian smearing of 0.2 eV. Each energy had a search for lower electronic states. rev-vdW-DF2's also tested for a magnet, and the other methods have spin only where it found one. In a bond or a structure the slab's atoms are marked (s) and the layer's (l), and z is from the slab's highest atom under the layer alone. Atoms count as bonded within 1.22 times the sum of their covalent radii plus 0.1 Å, and hollows of different stacking aren't told apart. Wavenumbers are with the slab held still, so by the reduced mass the stretch of a bond to one of its atoms is too low, by up to about half where that atom is much the lighter. The layer is held still too, so the stretch of a heavy atom's bond to one of its light atoms can be several times too low. The layer's copies are spectators, and whatever the equation names is added to them. Every structure has that same count, which stay whole on the slab but are arranged anew, and its energy is taken against the layer alone, as its own search arranged it, which needn't be the lowest way. What is added can squeeze the spectators into the rest of a small cell, which can cost more than on a wide face at this coverage. Only a metal atom that is added, bare or in a complex, may bond to spectators, and not if one of its ligands is their like. Any other bond to one counts as another species, and so as another step. Whether such a layer would form, or last at a process's temperature, isn't tested here.", "the_layer_alone_in_rev-vdW-DF2": {"copies_by_their_bonds": {"H to 1 Si": 6, "H to 1 W": 3}}, "known_errors": ["Against 9 binding energies of H, O and small molecules on Ru, Rh and Ir, derived from measurements, the mean absolute error was 0.33 eV (29% of the mean size) in rev-vdW-DF2, 0.49 (43%) in r²SCAN+rVV10, 0.33 (29%) in optB88-vdW and 0.29 (25%) in RPBE. In rev-vdW-DF2, all of them were too strong. RPBE's error is mostly that of NH₃ and two alkanes, which it binds too weakly or not at all. In rev-vdW-DF2, 7 differences between them of over 0.2 eV (0.61 on average) were 25% off, and 100% had the right sign. So rev-vdW-DF2 missed our pass mark (0.2 eV and 25%, with differences under 50% off and 85% right in sign). Trends between faces are barely tested. No measured case had a halogen, a precursor or a large ligand, or was on Mo or a compound.", "In all 26 whole reactions that were checked against tabulated enthalpies (of metal halides, carbonyls and RuO₄), all four methods put the way from the gaseous precursor to the film too far uphill, by a mean 1.6 to 1.9 eV a molecule (47% to 57% of the mean size). Their spread doesn't show this error, and how it's shared among the steps is unknown.", "That check is of clean faces. Among spectators only two values were checked, water's binding among O on Ru and CO's barrier to burning among O on Rh (with 0.44 of a layer, against the measured 0.5), and the mean absolute error was 0.18 eV (20% of the mean size) in rev-vdW-DF2, 0.33 (37%) in r²SCAN+rVV10, 0.18 (21%) in optB88-vdW and 0.27 (30%) in RPBE. These are too few for a pass.", "A lower arrangement may exist. A fragment that is no step's reactant has seldom had such a start.", "Of 161 random states and tops on covered faces, a search twice as long from another seed found one lower by over 0.1 eV for 29 (18%), by 1.12 eV at most, and only a higher one for 25. It found one for 1 of the 2 that had none.", "In 14 random cases with no spin in the narrower cells, VASP's r²SCAN+rVV10 gave the saddles' heights over their two ends within 0.008 eV of this program's on average (1.0% of their mean size), and 0.04 eV at worst."], "search": "The learned potential PET-MAD relaxed 56 starts, and then 32 changes to the lowest. The starts brought the free molecule down onto the layer or into a hole in it, or took its poses from the clean face, so a lower form may lie behind a barrier. One more had DFT's state on the clean face, held while the spectators settled. Another learned potential relaxed the lowest again. DFT relaxed 7 of the proposed structures.", "reaction": "WOCl4(g) → WOCl4*", "its_energy_eV": {"covered": {"rev-vdW-DF2": -1.62, "r²SCAN+rVV10": -1.87, "optB88-vdW": -1.63, "RPBE": 0.14, "range": "2.01 eV, 153% of their mean size (0.25 eV without RPBE)", "signs": "differ, but only by RPBE's"}, "clean": {"rev-vdW-DF2": -2.32, "r²SCAN+rVV10": -2.55, "optB88-vdW": -2.41, "RPBE": -0.83}}, "rise_from_the_clean_face_eV": {"rev-vdW-DF2": 0.7, "r²SCAN+rVV10": 0.68, "optB88-vdW": 0.78, "RPBE": 0.96, "range": "0.28 eV, 36% of their mean size (0.10 eV without RPBE)", "signs": "agree"}, "in_rev-vdW-DF2": {"bonded": "W to 1 Si and 1 W; Cl to 1 Si; O to 1 Si", "bonded_on_the_clean_face": "W to 1 Si and 1 W; Cl to 1 Si; O to 1 Si", "bonds_to_the_slab_Å": {"W1–Si(s)": [2.53], "W1–W(s)": [3.38], "Cl2–Si(s)": [2.15], "O6–Si(s)": [1.77]}, "own_bonds_Å": {"W1–Cl2": 2.81, "W1–Cl3": 2.36, "W1–Cl4": 2.34, "W1–Cl5": 2.32, "W1–O6": 1.83}, "bader_charge_e": -1.5, "bader_charges_e": {"W1": 1.87, "Cl2": -0.68, "Cl3": -0.49, "Cl4": -0.53, "Cl5": -0.46, "O6": -1.21}, "work_function_eV": {"the_layer_alone": 4.82, "with_it": 5.58}, "to_the_nearest_spectators_Å": ["O6–H(l) 2.69", "Cl2–H(l) 2.80", "O6–H(l) 3.06"], "structure_Å": "W1 0.00 0.00 1.90; Cl2 1.43 2.42 2.02; Cl3 -0.71 -2.15 2.54; Cl4 -1.81 1.46 2.13; Cl5 0.42 0.23 4.17; O6 1.64 -0.47 1.24; W(s) 0.06 0.96 -1.34; Si(s) -1.31 -0.84 -0.09; Si(s) 1.69 2.53 -0.11; Si(s) 2.27 -0.03 -0.36; H(l) 3.14 -2.54 0.44; H(l) 3.14 4.02 0.48; H(l) 4.69 -0.51 1.47"}, "doubts": ["Some of these results are doubtful; see the notes after them."], "notes_on_the_results": {"doubts": ["In rev-vdW-DF2 1 of 5 starts of WOCl4* on the clean face didn't stay as they were. The lowest of those became WOCl2* + 2 Cl*, 1.57 eV below the given state, which may be short-lived."]}, "run_times": ["a search for a fragment's layers with the learned potential PET-MAD (113 atoms): 2,451 s on 16 vCPUs (AMD EPYC).", "anneals by molecular dynamics, and relaxations with a learned potential, and not DFT (93 atoms): 118 s on one shared H100.", "relaxations with a learned potential, and not DFT, 2 runs (93 to 99 atoms): 1 to 2 s each on one shared H100.", "rev-vdW-DF2 relaxation of a slab in our DFT code, 12 runs (93 to 99 atoms): 58 to 1,271 s each on 16 vCPUs (AMD EPYC, Intel Xeon).", "rev-vdW-DF2 single point on a slab in our DFT code, with a search for lower electronic states, 4 runs (93 to 99 atoms): 25 to 426 s each on 16 vCPUs (AMD EPYC, Intel Xeon).", "a search for a fragment's poses with the learned potential PET-MAD (90 atoms): 871 s on 16 vCPUs (AMD EPYC).", "a search for a fragment's poses among spectators with the learned potential PET-MAD (99 atoms): 324 s on 16 vCPUs (Intel Xeon).", "a search for spectators' places around a held fragment with the learned potential PET-MAD (99 atoms): 204 s on 16 vCPUs (Intel Xeon).", "r²SCAN+rVV10 single point on a slab in our DFT code, with a search for lower electronic states, 2 runs (93 to 99 atoms): 112 to 337 s each on 16 vCPUs (AMD EPYC, Intel Xeon).", "optB88-vdW single point on a slab in our DFT code, with a search for lower electronic states, 2 runs (93 to 99 atoms): 31 to 59 s each on 16 vCPUs (AMD EPYC, Intel Xeon).", "RPBE single point on a slab in our DFT code, with a search for lower electronic states, 2 runs (93 to 99 atoms): 34 to 76 s each on 16 vCPUs (AMD EPYC, Intel Xeon).", "rev-vdW-DF2 force constants of an adsorbate by finite differences in our DFT code (99 atoms): 973 s on 16 vCPUs (Intel Xeon)."]}